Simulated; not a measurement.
{"what": "The passage of one Mo atom through graphene with a divacancy whose 4 rim atoms each carry one H.", "series": ["Metals through graphene with a divacancy whose 4 rim atoms each carry one H (the metal changes)", "Mo through openings in graphene (the opening changes)"], "method": "Plane-wave PAW DFT in our DFT code, with a smooth cutoff about 510 eV, Gaussian smearing of 0.05 eV, a dipole correction and a search for lower electronic states at each minimum and top. Structures, and every value that names no other method, are from r²SCAN+rVV10 on a shifted 2×2 k-mesh, at its own lattice constant. The values of HSE06+rVV10, rev-vdW-DF2, RPBE are single points at those structures, and not their own minima or saddles. HSE06's rVV10 has our DFT code's own fitted damping. RPBE has no dispersion. Each value under energies includes the change that r²SCAN+rVV10 gave on a shifted 4×4 k-mesh. The periodic cell is neutral, with one guest, and the sheet free-standing, with no substrate, metal film or field. Energies are static, with no zero-point or thermal terms, and with collinear spin and no spin–orbit coupling.", "search": "The learned potential PET-MAD-S 1.6 proposed the structures: it dropped the atom on up to ten spots of each face (or of one, where they're alike) and put it at 16 random places in the sheet, all within 2.5 Å of the defect's middle, and relaxed 11 ways through, of which 3 had their minima relaxed in DFT. The minima and tops given here were then relaxed in r²SCAN+rVV10, with every atom free and the cell fixed, the tops by a climbing elastic band. The atom was also dropped into the widest channel in r²SCAN+rVV10 itself. The path is the lowest over all those hops, which may be joined through copies by symmetry. Hops that looked far lower than the highest weren't climbed. No path was tried on which the atom stays behind in place of one of the sheet's, so a lower route may exist.", "lab_check": "The barriers are unchecked, as we found no measured one for a metal's passage through a known opening. Against related measurements, mostly on supported sheets or bulk crystals, r²SCAN+rVV10 missed two of our marks. Taking a top under the free atom's energy plus 0.3 eV as passable, it gave 4 of 5 reported outcomes (3 of them inferred with DFT's help), but not the only one that was blocked, Au at bilayer silica. For K on graphene it gave a binding 46% (0.46 eV) stronger, and a height just over 7% lower, than those on graphite, against marks of 25% and 7%. It met our marks on 6 bond lengths in graphene's holes (1.2% off on average; 4 are EXAFS fits of N-doped carbon powders) and on adatoms' sites and magnetism (5 of 6 right, but not Co's site).", "known_errors": "The search can miss a lower path or minimum. A second one, with other random starts and twice the effort, moved 5 of 58 random cases' barriers by over 0.1 eV: one down by 0.4 eV (53%), and four up by 8 to 14%. Another learned potential led DFT to a barrier over 0.1 eV lower in 2 of 27 (by 4 to 5%), and to such a deeper minimum in 1 of 28 (by 7% of its binding). Cells about twice as large moved 10 barriers by 0.05 eV on average (1.5% of their mean, but 45% of the smallest), and their binding energies by up to 7%, though the cases that depend most on the k-mesh weren't among them. In 4 cases VASP, on the same structures, differed by up to 0.02 eV in the barrier (at most 8%) and up to 0.13 eV in the binding energy (29% of that one).", "definitions": "A minimum counts if the guest has pulled none of the sheet's atoms from its place and lies within 3.3 Å of the defect's axis, or else only where no other was found. A landing is the lowest such one that an atom dropped from that side relaxed into, which can lie within the sheet, or at which the proposed paths stopped at over 0.5 Å from the middle on that side, if the way from there has the same top. A barrier is the path's top over that landing, so it leaves out the energy to get away again afterwards. The binding energy is the free atom's and the empty sheet's, less that of the deepest minimum that counts, which needn't lie on the path. A height is over the sheet's middle plane, as that lies about the atom. The solid metal is bcc Mo.", "empty_sheet": {"cell": "C70H4", "unstrained_lattice_constant_A": 2.455, "faces_are_alike": true, "widest_straight_channel_radius_to_the_nuclei_A": 1.35, "buckling_A": 1.16, "cell_moment_muB": {"r²SCAN+rVV10": 0.0, "HSE06+rVV10": 0.0, "rev-vdW-DF2": 0.0, "RPBE": 0.0}, "work_function_of_the_upper_face_eV": 4.27, "about": "This is the lowest form that was found from starts near the plain cut. One whose atoms have hopped to other sites could be lower.", "largest_move_as_the_opening_relaxed_A": 1.48}, "free_atom_moment_muB": {"r²SCAN+rVV10": 6.0, "HSE06+rVV10": 6.0, "rev-vdW-DF2": 6.0, "RPBE": 6.0}, "outcome": "A trap lies on the path, out of which the atom has to climb about 3.9 eV in r²SCAN+rVV10, more than the barrier from above.", "energies": {"binding_energy_eV": {"r²SCAN+rVV10": 1.69, "HSE06+rVV10": 1.6, "rev-vdW-DF2": 2.42, "RPBE": 1.39}, "top_over_the_free_atom_eV": {"HSE06+rVV10": 1.79, "rev-vdW-DF2": 1.54, "RPBE": 2.09}, "top_over_the_deepest_minimum_eV": {"HSE06+rVV10": 3.4, "rev-vdW-DF2": 3.96, "RPBE": 3.48}, "deepest_minimum_over_the_solid_metal_eV": {"r²SCAN+rVV10": 4.3}, "deepest_minimum_over_an_adatom_on_the_perfect_sheet_eV": {"r²SCAN+rVV10": -1.39, "HSE06+rVV10": -1.34, "rev-vdW-DF2": -2.07, "RPBE": -1.56}, "top_over_an_adatom_on_the_perfect_sheet_eV": {"HSE06+rVV10": 2.06, "rev-vdW-DF2": 1.9, "RPBE": 1.91}}, "landing_from_above": {"height_A": 2.56, "nearest_neighbours_A": {"C": [2.3]}, "guest_hirshfeld_moment_muB": 5.09, "guest_bader_charge_e": 0.38, "largest_move_of_a_sheet_atom_A": 0.19, "cell_moment_muB": {"r²SCAN+rVV10": 6.0, "HSE06+rVV10": 6.0, "rev-vdW-DF2": 6.0, "RPBE": 6.0}, "work_function_of_the_upper_face_eV": 4.05}, "deepest_minimum": {"height_A": -0.76, "nearest_neighbours_A": {"H": [1.96, 1.97], "C": [2.11, 2.12, 2.18, 2.19, 2.42, 2.42]}, "guest_hirshfeld_moment_muB": 1.78, "guest_bader_charge_e": 1.15, "largest_move_of_a_sheet_atom_A": 0.83, "cell_moment_muB": {"r²SCAN+rVV10": 2.0, "HSE06+rVV10": 2.0, "rev-vdW-DF2": 2.0, "RPBE": 2.0}, "work_function_of_the_upper_face_eV": 4.11}, "top_of_the_path": {"nearest_neighbours_A": {"H": [1.75], "C": [2.31]}, "guest_hirshfeld_moment_muB": 4.45, "guest_bader_charge_e": 0.63, "sheet_bonds_opened": ["C–H from 1.08 to 2.11 Å"], "largest_move_of_a_sheet_atom_A": 1.26, "cell_moment_muB": {"r²SCAN+rVV10": 6.0, "HSE06+rVV10": 6.0, "rev-vdW-DF2": 6.0, "RPBE": 6.0}, "work_function_of_the_upper_face_eV": 3.97, "energy_of_bending_the_sheet_alone_eV": 4.22}, "lower_minimum_with_an_atom_of_the_sheet_out_of_its_place": {"under_the_deepest_that_counts_eV": 0.56, "height_A": 0.9, "from_the_axis_A": 0.4, "nearest_neighbours_A": {"H": [1.7, 1.97], "C": [2.12, 2.13, 2.16, 2.2, 2.49]}, "sheet_bonds_opened": ["C–H from 1.08 to 3.07 Å"]}, "path": {"about": "From above to below, in r²SCAN+rVV10, without the finer mesh. Energies count from the landing from above, and the images' include the smearing's entropy.", "steps": [{"minimum_eV": 0.0, "height_A": 2.56, "nearest_neighbours_A": {"C": [2.3]}}, {"hop": "climbed", "top_eV": 2.25, "images_height_A": [2.56, 2.47, 2.37, 2.42, 2.02, 1.98, 1.67, 0.9, 0.83], "images_eV": [0.0, 2.25, 1.72, 1.79, 0.27, 0.03, -0.48, -1.02, -0.87], "images_cell_moment_muB": [6.0, 6.0, 6.0, 6.0, 4.0, 4.0, 2.0, 2.0, 0.0], "its_dips_relaxed": [{"minimum_eV": 1.7, "height_A": 2.33, "nearest_neighbours_A": {"H": [1.75], "C": [2.28, 2.43]}}, {"minimum_eV": -1.67, "height_A": 0.9, "nearest_neighbours_A": {"H": [1.7, 1.97], "C": [2.12, 2.13, 2.16, 2.2, 2.49]}}]}, {"minimum_eV": -0.87, "height_A": 0.83, "nearest_neighbours_A": {"H": [1.7, 1.73], "C": [2.12, 2.13, 2.18, 2.19, 2.4]}}, {"hop": "climbed", "top_eV": -0.26, "images_height_A": [0.83, 0.82, 1.11, 0.78, 0.9], "images_eV": [-0.87, -0.45, -0.26, -1.04, -1.67], "images_cell_moment_muB": [0.0, 0.0, 2.0, 2.0, 2.0]}, {"minimum_eV": -1.67, "height_A": 0.9, "nearest_neighbours_A": {"H": [1.7, 1.97], "C": [2.12, 2.13, 2.16, 2.2, 2.49]}}, {"hop": "climbed", "top_eV": 0.55, "images_height_A": [0.9, 0.84, 0.77, 0.79, 0.83, 0.26, -0.34, -0.65, -0.76], "images_eV": [-1.67, -1.5, -1.03, -1.1, -0.75, 0.55, -0.41, -1.0, -1.11], "images_cell_moment_muB": [2.0, 2.0, 2.0, 2.0, 2.0, 2.0, 2.0, 2.0, 2.0], "its_dips_relaxed": [{"minimum_eV": -1.11, "height_A": 0.76, "nearest_neighbours_A": {"H": [1.96, 1.96], "C": [2.11, 2.12, 2.18, 2.19, 2.42, 2.42]}}]}, {"minimum_eV": -1.11, "height_A": -0.76, "nearest_neighbours_A": {"H": [1.96, 1.97], "C": [2.11, 2.12, 2.18, 2.19, 2.42, 2.42]}}, {"hop": "climbed", "top_eV": -0.26, "images_height_A": [-0.76, -1.11, -0.82, -0.89, -0.83], "images_eV": [-1.11, -0.26, -0.59, -0.79, -0.87], "images_cell_moment_muB": [2.0, 2.0, 2.0, 0.0, 0.0]}, {"minimum_eV": -0.87, "height_A": -0.83, "nearest_neighbours_A": {"H": [1.7, 1.73], "C": [2.12, 2.13, 2.18, 2.19, 2.4]}}, {"hop": "a copy of another by symmetry", "top_eV": 2.25, "images_height_A": [-0.83, -0.9, -1.67, -1.98, -2.02, -2.42, -2.37, -2.47, -2.56], "images_eV": [-0.87, -1.02, -0.48, 0.03, 0.27, 1.79, 1.72, 2.25, 0.0], "images_cell_moment_muB": [0.0, 2.0, 2.0, 4.0, 4.0, 6.0, 6.0, 6.0, 6.0], "its_dips_relaxed": [{"minimum_eV": 1.7, "height_A": -2.33, "nearest_neighbours_A": {"H": [1.75], "C": [2.28, 2.43]}}, {"minimum_eV": -1.67, "height_A": -0.9, "nearest_neighbours_A": {"H": [1.7, 1.97], "C": [2.12, 2.13, 2.16, 2.2, 2.49]}}]}, {"minimum_eV": 0.0, "height_A": -2.56, "nearest_neighbours_A": {"C": [2.3]}}], "crosses_this_far_from_the_axis_A": 0.2}, "structures": {"about": "Cartesian positions in Å, from r²SCAN+rVV10, of the guest and of 24 of the sheet's atoms about its way.", "cell": [[14.728, 0.0, 0.0], [-7.364, 12.755, 0.0], [0.0, 0.0, 14.0]], "empty": ["C -1.83 2.49 0.25", "C -0.61 1.87 0.58", "C 1.84 -3.91 -0.16", "C 0.61 -1.87 -0.58", "C 1.83 -2.49 -0.25", "C 1.92 0.40 0.58", "C 3.07 -0.34 0.25", "C 0.61 2.52 0.52", "C 1.87 1.79 0.52", "C 0.62 3.92 0.30", "C 3.05 -1.76 0.00", "C 4.30 0.36 0.16", "C 3.08 2.50 0.30", "C 4.30 1.78 0.20", "C -3.07 0.34 -0.25", "C -1.92 -0.40 -0.58", "C -3.05 1.76 0.00", "C -0.62 -3.92 -0.30", "C -1.87 -1.79 -0.52", "C -0.61 -2.52 -0.52", "H -1.04 0.14 -0.86", "H -0.64 0.83 0.86", "H 1.04 -0.14 0.86", "H 0.64 -0.83 -0.86"], "landing_from_above": ["Mo 2.83 0.28 2.89", "C -1.83 2.48 0.24", "C -0.62 1.87 0.58", "C 1.83 -3.91 -0.16", "C 0.61 -1.86 -0.55", "C 1.82 -2.48 -0.23", "C 1.94 0.39 0.77", "C 3.08 -0.36 0.29", "C 0.61 2.52 0.52", "C 1.87 1.81 0.57", "C 0.62 3.92 0.29", "C 3.05 -1.75 0.01", "C 4.31 0.35 0.21", "C 3.08 2.50 0.34", "C 4.31 1.78 0.25", "C -3.07 0.34 -0.25", "C -1.92 -0.40 -0.58", "C -3.05 1.76 -0.01", "C -0.62 -3.92 -0.31", "C -1.87 -1.79 -0.52", "C -0.61 -2.51 -0.51", "H -1.03 0.14 -0.86", "H -0.64 0.83 0.87", "H 1.02 -0.14 0.91", "H 0.64 -0.81 -0.81"], "deepest_minimum": ["Mo 0.24 0.41 -0.57", "C -1.87 2.51 0.29", "C -0.67 1.83 0.70", "C 1.83 -3.87 -0.16", "C 0.60 -1.75 -0.55", "C 1.83 -2.45 -0.21", "C 1.92 0.33 0.71", "C 3.11 -0.37 0.29", "C 0.61 2.50 0.59", "C 1.86 1.78 0.59", "C 0.61 3.91 0.30", "C 3.07 -1.76 0.02", "C 4.32 0.35 0.18", "C 3.08 2.49 0.30", "C 4.30 1.78 0.22", "C -3.04 0.36 -0.21", "C -1.81 -0.36 -0.55", "C -3.06 1.78 0.02", "C -0.62 -3.91 -0.27", "C -1.85 -1.80 -0.44", "C -0.63 -2.50 -0.44", "H -1.38 -0.05 -1.60", "H -0.81 1.08 1.49", "H 1.35 -0.16 1.50", "H 0.65 -1.21 -1.60"], "top_of_the_path": ["Mo 1.19 0.16 2.66", "C -1.83 2.48 0.21", "C -0.60 1.90 0.43", "C 1.83 -3.91 -0.19", "C 0.61 -1.90 -0.70", "C 1.82 -2.50 -0.35", "C 1.88 0.40 0.46", "C 3.06 -0.35 0.14", "C 0.63 2.52 0.38", "C 1.87 1.81 0.39", "C 0.62 3.94 0.24", "C 3.05 -1.75 -0.13", "C 4.29 0.36 0.14", "C 3.08 2.51 0.27", "C 4.30 1.78 0.20", "C -3.07 0.34 -0.18", "C -1.90 -0.40 -0.42", "C -3.06 1.76 0.03", "C -0.62 -3.92 -0.27", "C -1.87 -1.79 -0.47", "C -0.62 -2.53 -0.52", "H -0.98 0.16 -0.54", "H -0.41 0.60 2.08", "H 0.92 -0.06 0.33", "H 0.62 -0.90 -1.11"]}, "run_times": ["relaxation with r²SCAN+rVV10 in our DFT code (2 atoms): 4 s on 8 vCPUs (AMD EPYC).", "starting structures, relaxed by the learned potential PET-MAD-S 1.6 (74 atoms): 76 s on 4 vCPUs (AMD EPYC).", "r²SCAN+rVV10 relaxations in our DFT code, with searches for lower electronic states, 20 runs (74 to 75 atoms): 94 to 872 s each on 16 vCPUs (AMD EPYC, Intel Xeon).", "a search for resting places and paths, by the learned potential PET-MAD-S 1.6 (75 atoms): 2,223 s on 8 vCPUs (AMD EPYC).", "r²SCAN+rVV10 climbing elastic band in our DFT code, with a search for lower electronic states at its top, 6 runs (75 atoms): 820 to 4,224 s each on 16 vCPUs (AMD EPYC).", "single points in our DFT code, with searches for lower electronic states, by r²SCAN+rVV10, rev-vdW-DF2, RPBE, 5 runs (1 to 75 atoms): 44 to 662 s each on 16 vCPUs (AMD EPYC, Intel Xeon).", "HSE06+rVV10 single point in our DFT code, started from r²SCAN+rVV10's, with searches for lower electronic states, 5 runs (1 to 75 atoms): 12 to 40 s each on one H200.", "single points in our DFT code, with searches for lower electronic states, by r²SCAN+rVV10 (74 atoms): 141 s on 16 vCPUs (AMD EPYC).", "r²SCAN+rVV10 relaxation of the solid metal in our DFT code (1 atoms): 9 s on 8 vCPUs (AMD EPYC)."]}